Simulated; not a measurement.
{"formula": "NaAcTiO4", "space_group": "P4/nmm", "property": "electric field gradients and quadrupole couplings", "method": {"name": "r²SCAN", "program": "dft", "known_error": "In our tests on 74 crystals, 83 quadrupole couplings of various elements lay typically 10% from the measured ones, and within 25% four times in five, though small ones can be far off."}, "notes": ["The gradients are for atoms at rest. Vzz is the tensor's principal value of largest size. A coupling is the size of eQVzz/h, for the isotope's tabulated quadrupole moment Q (Stone, IAEA, INDC(NDS)-0833, 2021). A site's number counts its element's sites in the structure's order.", "We haven't compared a gradient at Ac with measurement, so the known error doesn't cover it.", "The values leave out spin–orbit coupling.", "The remaining notes are on the crystal's structure and ground state.", "The gap in r²SCAN is typically 20 to 30% too narrow, by our tests."], "caution": "Some of these results are doubtful; see the notes after them.", "values": {"sites": {"Na": {"Vzz_1e21_V_per_m2": -0.68, "asymmetry": 0.0, "Vzz_axis": "along c (towards a neighbouring O)", "isotope": "23Na", "quadrupole_coupling_size_MHz": 1.72, "highest_NQR_line_MHz": 0.858}, "Ac": {"Vzz_1e21_V_per_m2": -22.6, "asymmetry": 0.0}, "Ti": {"Vzz_1e21_V_per_m2": 2.34, "asymmetry": 0.0, "isotope": "49Ti", "quadrupole_coupling_size_MHz": 14.0, "highest_NQR_line_MHz": 2.99}, "O1": {"Vzz_1e21_V_per_m2": -1.08, "asymmetry": 0.0, "isotope": "17O", "quadrupole_coupling_size_MHz": 0.667, "highest_NQR_line_MHz": 0.2}, "O2": {"Vzz_1e21_V_per_m2": -1.52, "asymmetry": 0.0, "isotope": "17O", "quadrupole_coupling_size_MHz": 0.941, "highest_NQR_line_MHz": 0.282}, "O3": {"Vzz_1e21_V_per_m2": 2.43, "asymmetry": 0.81, "isotope": "17O", "quadrupole_coupling_size_MHz": 1.51, "highest_NQR_line_MHz": 0.411}}}, "structure": {"origin_choice": 2, "cell": {"a": 3.794, "c": 13.438}, "sites": [["Na", "2c", 0.25, 0.25, 0.0831], ["Ac", "2c", 0.25, 0.25, 0.3854], ["Ti", "2c", 0.25, 0.25, 0.7848], ["O", "2c", 0.25, 0.25, 0.5749], ["O", "2c", 0.25, 0.25, 0.9135], ["O", "4f", 0.75, 0.25, 0.2501]], "relaxed_in": "r²SCAN", "starting_structure": "a guess, made by putting other elements into another crystal's structure, and relaxing or resizing it with learned potentials"}, "ground_state": {"method": "r²SCAN", "program": "dft", "energy_above_hull_meV_per_atom": 5, "magnetic_order": "none"}, "notes_on_the_results": {"notes": ["Where the asymmetry is near 1, Vzz's sign and axis say little."]}, "run_times": {"this_property": ["r²SCAN single point with electric field gradients (14 atoms, 196 k-points): 18 s on 4 vCPUs (Intel Xeon)."]}}